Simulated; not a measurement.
{"formula": "Tm2O3", "space_group": "Ia-3", "property": "surface energy and band edges", "of": {"face": "(1 1 0)", "terminations": ["Tm, with 3 O at 0.11 Å beneath it as cut", "TmO2, with O at 0.18 Å, 2 Tm at 0.27 Å, O at 0.35 Å, TmO2 at 0.53 Å, Tm at 1.86 Å, 3 O at 1.97 Å, 2 Tm at 2.10 Å, 3 O at 2.23 Å, Tm at 2.35 Å, TmO2 at 3.67 Å, O at 3.86 Å, 2 Tm at 3.94 Å, O at 4.02 Å, TmO2 at 4.20 Å, Tm at 5.53 Å and 3 O at 5.64 Å beneath it as cut"]}, "method": {"name": "r²SCAN on a slab, with HSE06 for the band edges that are marked so", "program": "our DFT code", "known_error": "In our tests on ten faces, ionisation energies were on average 0.4 eV off in HSE06 and 0.8 in r²SCAN, and up to 1.1 and 1.7 too low (MgO), and seven faces' affinities 0.3 and 0.4 eV off on average, and up to 0.9 and 1.2; the surface energy is untested."}, "notes": ["The band edges are the crystal's own, and leave out the face's states in the gap, which either side may hold.", "The cut breaks 15.7 Tm–O (2.20 to 2.29 Å) bonds per nm², for the two new faces together.", "The slab's two sides differ, so its energy and stress are their means, and any pair of numbers is in the order of the terminations.", "The band edges leave out the 4f levels of Tm, which may really lie in the gap and set the ionisation energy or the affinity.", "The slab is bare and stoichiometric. A learned potential (PET-OMat) chose its cut and starting positions, from which r²SCAN relaxed it, with its middle held. A reconstruction may have been missed.", "The remaining notes are on the crystal's structure and ground state.", "Tm is calculated as trivalent, with its 4f electrons held in the core, so their moment and levels are left out. Its PAW file is pslibrary's, regenerated with an added f projector that was set by agreement with VASP.", "Tm's empty 4f level may really lie below the conduction band, and narrow the gap.", "The gap in r²SCAN is usually too narrow, unless a real 4f level lies inside it."], "caution": "Some of these results are doubtful; see the notes after them.", "structure": {"cell": {"a": 10.385}, "sites": [["Tm", "8a", 0, 0, 0], ["Tm", "24d", 0.2833, 0, 0.25], ["O", "48e", 0.0979, 0.1412, 0.6299]], "relaxed_in": "r²SCAN", "starting_structure": "a measured one from the Crystallography Open Database", "slab": {"atoms": 120, "thickness_A": 22.0, "surface_cell": {"a": 8.99, "b": 8.99, "gamma": 109.5}}}, "values": {"mean_surface_energy_J_per_m2": 1.49, "ionisation_energy_eV": [5.28, 5.48], "electron_affinity_eV": [0.65, 0.85], "ionisation_energy_hse06_eV": [5.94, 6.14], "electron_affinity_hse06_eV": [0.31, 0.5], "filled_surface_states_above_valence_top_eV": 0.44, "empty_surface_states_below_conduction_bottom_eV": 0.75, "mean_tensile_surface_stress_averaged_over_directions_N_per_m": 0.3, "outer_atoms_move_out_from_slab_middle_A": [{"Tm": -0.2}, {"O": -0.05, "Tm": -0.19}]}, "ground_state": {"method": "r²SCAN", "program": "our DFT code", "energy_above_hull_meV_per_atom": 0, "magnetic_order_without_4f_moments": "none"}, "notes_on_the_results": {"notes": ["The lowest of the face's empty states lies only 1.39 eV under the lower of the two vacuum levels. If it's on that side, it may reach well outside the face.", "The remaining notes are on the crystal's structure and ground state.", "Learned potentials relaxed some other structures of this formula and put them higher, and DFT didn't calculate them, so one may still be lower."]}, "run_times": {"this_property": ["The learned potential PET-OMat, first guess at the structure, which DFT may not use (40 atoms): 8 s on 4 vCPUs (Intel Xeon).", "The learned potential PET-OMat, screening and relaxations of candidate slabs, 7 runs: from 8 s (at most 128 atoms) to 3.6 min (at most 200 atoms, 5 faces) on 16 vCPUs (Intel Xeon), summing to 12 min.", "Our DFT code, r²SCAN relaxation in a fixed cell, 6 runs (cell with vacuum): from 33 s (80 atoms, 4 k-points, 5 steps) to 2.5 min (320 atoms, 2 k-points, 5 steps) on 16 vCPUs (AMD EPYC), summing to 8.0 min.", "Our DFT code, r²SCAN single point, 15 runs: from 12 s (40 atoms, 22 k-points) to 7.2 min (40 atoms, 504 k-points) on 16 vCPUs, summing to 27 min.", "Our DFT code, r²SCAN single point (40 atoms, 36 k-points): 65 s on 4 vCPUs (Intel Xeon).", "Our DFT code, r²SCAN single point (240 atoms, 21 k-points, cell with vacuum): 27 min on 32 vCPUs (Intel Xeon).", "Our DFT code, r²SCAN single point with band energies, 3 runs (cell with vacuum): from 2.6 min (120 atoms, 9 k-points, bands at 20 k-points) to 15 min (320 atoms, 2 k-points, bands at 9 k-points) on 16 vCPUs, summing to 21 min.", "Our DFT code, r²SCAN single point with band energies (40 atoms, 3×3×3 k-mesh, bands at 1 k-point): 21 s on 4 vCPUs (Intel Xeon).", "Our DFT code, HSE06 single point with band energies (40 atoms, 3×3×3 k-mesh, bands at 1 k-point): 2.5 min on 32 vCPUs (Intel Xeon).", "Our DFT code, HSE06 single point (160 atoms, 1 k-point, cell with vacuum): 20 min on 16 vCPUs (AMD EPYC).", "Our DFT code, HSE06 single point (80 atoms, 4 k-points, cell with vacuum): 51 min on 32 vCPUs (Intel Xeon).", "Our DFT code, HSE06 single point, out of memory (200 atoms, 2 k-points, cell with vacuum): 92 s on 16 vCPUs (AMD EPYC).", "Together these used 67 vCPU-hours.", "These runs were for 4 cuts of its faces together."]}}